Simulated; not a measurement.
{"formula": "Mn3Sn", "space_group": "P6_3/mmc", "property": "sound speeds, the Debye temperature, and rough estimates of the thermal conductivity", "method": {"name": "Christoffel's equation for sound, starting from the crystal as relaxed in rev-vdW-DF2", "program": "VASP 6.6.1", "run_in": "rev-vdW-DF2", "by_quantity": ["Debye temperature, longitudinal speed of sound, transverse speed of sound: rev-vdW-DF2, from the elastic constants"], "in_general": "The elastic constants, from strained cells in the ground state's own method, give the speeds and the Debye temperature. Cahill's model gives the conductivity of a glass, and Slack's formula a rough one for the crystal, with no scattering calculated and the anharmonicity guessed from Poisson's ratio. In our test on 51 measured crystals, with r²SCAN's elastic constants, Slack's was typically off by a factor of 2.6, either way. The ground state's own program gives the stresses. Our own scripts fit the elastic constants to them, and apply the published formulas.", "as_run": ["These figures are from a single magnetic domain's constants, so the speeds along each axis depend on which domain that is."], "caveats": ["Real crystals have a little extra Mn on the Sn sites. This is the ideal Mn₃Sn."]}, "structure": {"cell": {"a": 5.449, "c": 4.335}, "sites": [["Mn", "6h", 0.8459, 0.6918, 0.25], ["Sn", "2c", "1/3", "2/3", 0.25]], "relaxed_in": "rev-vdW-DF2", "starting_structure": "a measured one from the Crystallography Open Database"}, "values": {"longitudinal_sound_speed_of_a_polycrystal_in_km/s": 4.79, "shear_sound_speed_of_a_polycrystal_in_km/s": 2.5, "Debye_mean_of_the_sound_speeds_in_km/s": 2.75, "highest_sound_speed_in_any_direction_in_km/s": 5.51, "lowest_sound_speed_in_any_direction_in_km/s": 1.77, "acoustic_impedance_of_a_polycrystal_in_MRayl": 40.5, "Debye_temperature_from_the_elastic_constants_in_K": 341, "least_lattice_thermal_conductivity_at_300_K_by_Cahill's_model_in_W/(m_K)": 0.85, "lattice_thermal_conductivity_at_300_K_by_Slack's_formula_in_W/(m_K)": null}, "notes_on_the_results": {"notes": ["Sound, from the elastic constants by VASP's rev-vdW-DF2: in a polycrystal 4.79 km/s lengthwise and 2.50 in shear, from a bulk modulus of 123 GPa, a shear modulus of 53.0 GPa and a density of 8.45 g/cm³. Its acoustic impedance is 40.5 MRayl.", "The three waves' speeds in km/s are 5.51, 2.47 and 2.18 along a; 4.95, 2.96 and 1.89 along b; 5.34, 2.18 and 1.77 along c. Over all directions they range from 1.77 to 5.51.", "Debye temperature: 341 K, from a mean speed of 2.75 km/s, which is over the single crystal's directions and weights the slowest waves most.", "Cahill's model gives 0.85 W/(m K) at 300 K for the conductivity that its lattice would have as a glass, which is roughly the least that it could have.", "In rev-vdW-DF2 it is a metal, whose electrons carry and scatter heat, so Slack's estimate is left out.", "Its magnetic order has less symmetry than the crystal. These figures are from a single magnetic domain's constants, so the speeds along each axis depend on which domain that is."]}, "run_times": {"this_calculation": ["The learned potential PET-OMat, finite-difference Hessian to precondition DFT's relaxation, 7 runs (16 atoms): 9 to 13 s each on 4 vCPUs, summing to 75 s.", "VASP, rev-vdW-DF2 relaxation in a fixed cell for the elastic constants, 7 runs (16 atoms, 858 k-points, spin-polarised): from 48 min (2 steps) to 4.8 h (8 steps) on 32 vCPUs, summing to 24 h.", "Together these used 763 vCPU-hours."]}}